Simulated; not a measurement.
{"formula": "LiSrSbS3", "space_group": "P2_1/c", "property": "relaxed structure and formation energy", "method": {"name": "r²SCAN", "program": "dft", "known_error": "On compounds other than oxides and halides in our tests, it missed measured formation enthalpies by 0.06 eV per atom and volumes by 1.6% on average. Its competing phases and elements may have used any of our builds. Put on one zero, their energies agreed within 0.13 meV per atom in nine of ten, but about one magnetic run in fifty ended in another state."}, "notes": ["A learned potential took the relaxation's first steps, and DFT finished it. No distortion of lower symmetry was looked for, except any that an order of spins or orbitals brings, so the crystal may be unstable against one.", "The values with spin–orbit coupling rest on a further run, with no atom moved. All the others leave it out.", "The hull is built from a list of measured and predicted phases of these elements, in the same method. Most of those were relaxed by a learned potential and then loosely by DFT, which in a few left the potential's cell as it was.", "A label such as S1 counts that element's sites, in the structure's order.", "Our list of phases has no other structure of this formula, so none was compared.", "The gap in r²SCAN is typically 20 to 30% too narrow, by our tests."], "structure": {"cell": {"a": 5.999, "b": 12.4, "c": 7.974, "beta": 90.68}, "sites": [["Li", "4e", 0.2605, 0.2297, 0.1444], ["Sr", "4e", 0.2554, 0.5758, 0.1523], ["Sb", "4e", 0.2311, 0.5929, 0.6505], ["S", "4e", 0.1694, 0.1228, 0.8617], ["S", "4e", 0.2409, 0.0658, 0.3442], ["S", "4e", 0.3194, 0.7292, 0.8663]], "relaxed_in": "r²SCAN", "before_relaxation": {"source": "a measured one from the Crystallography Open Database", "space_group": "P2_1/c", "cell": {"a": 5.93, "b": 12.326, "c": 7.941, "beta": 90.31}, "sites": [["Li", "4e", 0.2465, 0.2363, 0.1358], ["Sr", "4e", 0.2548, 0.5769, 0.153], ["Sb", "4e", 0.2347, 0.5911, 0.6509], ["S", "4e", 0.169, 0.1201, 0.8638], ["S", "4e", 0.2418, 0.0666, 0.3455], ["S", "4e", 0.3126, 0.7287, 0.867]]}}, "values": {"formation_energy_eV_per_atom": -1.356, "energy_above_hull_meV_per_atom": 1, "cohesive_energy_eV_per_atom": 3.82, "band_gap_eV": 2.06, "gap_is_direct": false, "least_direct_gap_eV": 2.09, "density_g_per_cm3": 3.5, "volume_Å3_per_atom": 24.72, "magnetic_order": "none", "formation_energy_with_spin_orbit_eV_per_atom": -1.352, "band_gap_with_spin_orbit_eV": 2.03, "least_direct_gap_with_spin_orbit_eV": 2.06, "dimensions_of_bonding": 3, "is_polar": false, "nearest_neighbours_Å": {"Sb–S": 2.43, "Li–S": 2.57, "Sr–S": 2.98}, "neighbours": {"Li": "4 S at 2.57 to 2.67 Å [LiS₄, with angles of 96 to 151°]", "Sr": "6 S (2 at 2.98, 1 at 3.00 and 3 at 3.02 Å) [SrS₆ octahedron, angles 76 to 111°]", "Sb": "4 S (3 at 2.43 to 2.50 and 1 at 3.21 Å) [SbS₃ trigonal pyramid; 2 more S at 3.55 to 3.62 Å]", "S1": "1 Sb at 2.43 Å, 2 Li at 2.58 and 2.67 Å and 1 Sr at 3.02 Å", "S2": "1 Sb at 2.50 Å, 1 Li at 2.59 Å and 3 Sr (1 at 2.98 and 2 at 3.02 Å)", "S3": "2 Sb at 2.47 and 3.21 Å, 1 Li at 2.57 Å and 2 Sr at 2.98 and 3.00 Å"}, "shortest_distances_of_other_pairs_Å": {"Li–Sr": 3.82, "Sr–Sb": 3.93}, "lowest_mixture_of_other_formulas": [{"formula": "Sr2Sb2S5", "space_group": "P2_1/c", "share_of_atoms": 0.75, "formation_energy_eV_per_atom": -1.305, "structure_is_by_analogy": true}, {"formula": "Li2S", "space_group": "Fm-3m", "share_of_atoms": 0.25, "formation_energy_eV_per_atom": -1.511, "structure_is_from": "the Materials Project"}], "energy_above_that_mixture_meV_per_atom": 1}, "measured": ["Measured at an unlisted temperature: a = 5.930 Å, b = 12.326 Å, c = 7.941 Å and β = 90.31° (Yalikun et al., Dalton Transactions, 2022; COD 7711205). The relaxed volume is 2.2% larger. In the measured cell, the relaxed fractional coordinates put every atom within 0.14 Å of its measured place.", "Measured: volume 24.18 Å³/atom (296 K, diffraction)."], "notes_on_the_results": {"notes": ["Through its 4 S, Li shares an edge with 1 Sr, and corners with 2 Li (Li–S–Li 100°), 5 Sr and 5 Sb. Through its 6 S, Sr shares edges with 1 Li, 2 Sr and 3 Sb, and corners with 5 Li, 4 Sr (Sr–S–Sr 159 to 175°) and 2 Sb. Through its 4 S, Sb shares edges with 3 Sr, and corners with 5 Li, 2 Sr and 2 Sb (Sb–S–Sb 158°).", "The formation energy is relative to bcc Li, fcc Sr (ferromagnetic in r²SCAN, unlike the real metal; the moments lower that metal by about 8 meV per Sr atom), rhombohedral Sb and orthorhombic S₈.", "The relaxed crystal is itself among the listed phases, and the Materials Project or the COD lists a sample in its space group.", "No moments survive from a start with parallel spins.", "The band gap is indirect, from a point near k = (0.4, 0, −0.06) to the zone-boundary point k = (0.5, 0, 0). At their nearest, the two edges' k-points lie 0.12 Å⁻¹ apart. The least direct gap lies at the zone-boundary point k = (0.5, 0, 0). Here k is in the reciprocal axes of the conventional cell."]}, "run_times": {"relaxation_and_ground_state": ["The learned potential PET-MAD, first guess at the structure, which DFT may not use (24 atoms): 14 s on 4 vCPUs (AMD EPYC).", "r²SCAN single point, 2 runs (24 atoms): 14 s (12 k-points) and 33 s (16 k-points, spin-polarised) on 4 vCPUs (AMD EPYC).", "r²SCAN single point (24 atoms, 84 k-points): 12 s on 16 vCPUs (AMD EPYC).", "r²SCAN relaxation (24 atoms, 16 k-points, 6 steps): 14 s on 16 vCPUs (AMD EPYC).", "r²SCAN single point with band energies, 3 runs (24 atoms, 16 k-points): from 8 s (bands at 15 k-points) to 18 s (bands at 76 k-points) on 16 vCPUs (AMD EPYC), summing to 36 s.", "r²SCAN+SOC single point with band energies (24 atoms, 12 k-points, bands at 14 k-points): 25 s on 16 vCPUs (AMD EPYC).", "Together these used 27 vCPU-minutes."]}}